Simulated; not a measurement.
{"formula": "SbAs3", "space_group": "Pmmn", "property": "orbital make-up of the electronic states", "method": {"name": "r²SCAN, with Löwdin's projections of the states", "program": "our DFT code", "known_error": "In our tests on 61 crystals, our DFT code and VASP agreed within 0.05 eV on a centre and 1 point on a share nine times in ten, but another choice of orbitals often changes a share by 10 to 60% of itself, and typically moves a centre by 0.1 eV, or by 0.3 for an early metal's d and 0.7 for a metal's p."}, "notes": ["Our DFT code projects the states on free atoms' orbitals, made orthogonal by Löwdin's method, and our own script averages over energy, so counts and shares are approximate.", "A shell's centre is the mean energy of the middle 80% of its filled states, over all its element's atoms, and its marks are the means around their 10% and 90% points. Its count includes its share of the bonds, so a formally empty shell has one too.", "Energies are from the Fermi level, and states are counted down to −17 eV. A shell may have gaps between its marks, so its centre is a mean and needn't be a level. Weight in a distant band can pull a mark far out, and the centre too.", "Densities of states are of both spins, and are converged to about 5%, except beside narrow peaks and in dips. Those at the Fermi level are averaged over about 0.1 eV, so beside a steep edge they take in its tail.", "The rest of the states lies in shells that aren't named, such as most elements' outer s, or in no orbital, as between the atoms.", "These states are calculated without spin–orbit coupling, which would split Sb 5p."], "caution": "The crystal's structure or ground state is in some doubt; see the notes after the results.", "structure": {"origin_choice": 2, "cell": {"a": 5.695, "b": 7.642, "c": 4.488}, "sites": [["Sb", "2a", 0.25, 0.25, 0.0456], ["As", "2b", 0.25, 0.75, 0.0856], ["As", "4e", 0.25, 0.5062, 0.449]], "relaxed_in": "r²SCAN", "starting_structure": "a calculated one from the Alexandria database"}, "values": {"filled_shells": {"Sb 5s": {"electrons_per_atom": 1.8, "centre_eV": -9.4, "lower_mark_eV": -12.9, "upper_mark_eV": -3.5}, "Sb 5p": {"electrons_per_atom": 2.9, "centre_eV": -3.88, "lower_mark_eV": -9.9, "upper_mark_eV": -1.2}, "As 4s": {"electrons_per_atom": 1.8, "centre_eV": -11.06, "lower_mark_eV": -13.8, "upper_mark_eV": -4.8}, "As 4p": {"electrons_per_atom": 3.3, "centre_eV": -3.8, "lower_mark_eV": -8.9, "upper_mark_eV": -1.4}}, "states_at_the_fermi_level_per_eV_per_atom": 0.07, "mean_states_per_eV_per_atom_in_ranges_from_the_fermi_level": {"−1.5 to 0 eV": 0.3, "−0.3 to 0 eV": 0.078, "0 to 0.3 eV": 0.049, "0 to 1.5 eV": 0.38}, "shares_at_the_fermi_level_percent": {"As 4p": 57, "Sb 5p": 21, "As 4s": 14, "Sb 5s": 4, "the rest": 4}, "states_at_the_fermi_level_per_eV_per_atom_of_its_element": {"Sb 5s": 0.011, "Sb 5p": 0.059, "As 4s": 0.013, "As 4p": 0.053}}, "ground_state": {"method": "r²SCAN", "program": "our DFT code", "energy_above_hull_meV_per_atom": 38, "magnetic_order": "none"}, "notes_on_the_results": {"notes": ["Within 1.5 eV of the Fermi level the density of states, per eV and atom and averaged over about 0.1 eV, is highest (0.70) at the upper end of that range. Within 1.5 eV of the Fermi level it is lowest (0.039) at +0.05 eV.", "The remaining notes are on the crystal's structure and ground state.", "Another structure of this formula, one from Alexandria in space group R-3m, whose strongest bonds, judged by their lengths, form layers, lies 21 meV per atom below the crystal."]}, "run_times": {"this_property": ["Our DFT code, r²SCAN single point with density of states (8 atoms, 240 k-points, 1,620-point k-mesh for the density of states): 32 s on 16 vCPUs (Intel Xeon)."]}}